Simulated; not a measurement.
{"formula": "(NH4)2MnF6", "space_group": "P6_3mc", "property": "relaxed structure and formation energy", "method": {"name": "r²SCAN+U+rVV10 (U = 1.7 eV on Mn)", "program": "dft", "known_error": "On molecular and organic crystals with hydrogen in our tests, none with a Hubbard U, it put 14 formation energies 0.1 eV per atom below their measured enthalpies, and made volumes 5% too small, on average. Its competing phases and elements may have used any of our builds. Put on one zero, their energies agreed within 0.13 meV per atom in nine of ten, but about one magnetic run in fifty ended in another state."}, "notes": ["A learned potential took the relaxation's first steps, and DFT finished it. No distortion of lower symmetry was looked for, except any that an order of spins or orbitals brings, so the crystal may be unstable against one.", "The hull is built from a list of measured and predicted phases of these elements, in the same method. Most of those were relaxed by a learned potential and then loosely by DFT, which in a few left the potential's cell as it was.", "The energies of the metals with a U, and of O₂, F₂ and Cl₂, each have a shift that is fitted to measured formation enthalpies.", "In our tests on fluorides of Cr and Co, the method favoured the metal's higher valence by about 0.2 eV per metal atom, which bears on the energy above the hull.", "The formation energy leaves out zero-point energy, which matters with so much hydrogen, and in our tests those of compounds rich in N–H bonds lay 0.06 to 0.19 eV per atom below their measured enthalpies.", "A label such as N1 counts that element's sites, in the structure's order.", "The formation energy is relative to N₂ molecules, H₂ molecules, Mn's fitted energy and F₂'s fitted energy.", "Our list of phases has no other structure of this formula, so none was compared.", "In our tests on five chlorides and bromides, the gap in r²SCAN with a U was up to 1.5 eV too narrow. We have tested no fluoride, whose gap may be several eV too narrow.", "r²SCAN+U+rVV10 can choose the wrong magnetic order, or give one to a crystal that really has none."], "caution": "Some of these results are doubtful; see the notes after them.", "structure": {"cell": {"a": 5.769, "c": 9.279}, "sites": [["N", "2a", 0, 0, 0], ["N", "2b", "1/3", "2/3", 0.2286], ["H", "2a", 0, 0, 0.3898], ["H", "2b", "1/3", "2/3", 0.3386], ["H", "6c", 0.0967, 0.9033, 0.5362], ["H", "6c", 0.4294, 0.5706, 0.1912], ["Mn", "2b", "1/3", "2/3", 0.8562], ["F", "6c", 0.1844, 0.8156, 0.744], ["F", "6c", 0.4817, 0.5183, 0.9687]], "relaxed_in": "r²SCAN+U+rVV10 (U = 1.7 eV on Mn)", "before_relaxation": {"source": "a calculated one from the Materials Project", "space_group": "P6_3mc", "cell": {"a": 5.948, "c": 9.536}, "sites": [["N", "2a", 0, 0, 0], ["N", "2b", "1/3", "2/3", 0.2168], ["H", "2a", 0, 0, 0.3922], ["H", "2b", "1/3", "2/3", 0.3247], ["H", "6c", 0.0943, 0.9057, 0.5365], ["H", "6c", 0.4275, 0.5725, 0.1805], ["Mn", "2b", "1/3", "2/3", 0.8419], ["F", "6c", 0.1856, 0.8144, 0.7306], ["F", "6c", 0.48, 0.52, 0.9533]]}}, "values": {"formation_energy_eV_per_atom": -1.496, "energy_above_hull_meV_per_atom": 31, "band_gap_eV": 4.06, "gap_is_direct": true, "least_direct_gap_eV": 4.06, "density_g_per_cm3": 2.55, "volume_Å3_per_atom": 7.87, "magnetic_order": "ferromagnetic", "kind_of_order_is_decided_in_this_method": false, "net_moment_μB_per_formula_unit": 3.0, "dimensions_of_bonding": 0, "is_polar": true, "nearest_neighbours_Å": {"N–H": 1.02, "Mn–F": 1.81}, "neighbours": {"N1 and N2": "4 H at 1.02 Å", "H1": "1 N at 1.02 Å, facing 3 F at 2.29 Å (N–H···F 126°)", "H2": "1 N at 1.02 Å, facing 3 F at 2.21 Å (N–H···F 123°)", "H3 and H4": "1 N at 1.02 Å, facing 1 F at 2.12 to 2.13 Å (N–H···F 124 to 134°)", "Mn": "6 F (3 at 1.81 and 3 at 1.82 Å) [MnF₆ octahedron]", "F1 and F2": "1 Mn at 1.81 to 1.82 Å"}, "lowest_mixture_of_other_formulas": [{"formula": "NH4(HF)3F", "space_group": "R3c", "share_of_atoms": 0.471, "formation_energy_eV_per_atom": -1.356, "structure_is_from": "the Materials Project"}, {"formula": "NH4HF2", "space_group": "Pmna", "share_of_atoms": 0.314, "formation_energy_eV_per_atom": -1.176, "structure_is_from": "the Materials Project"}, {"formula": "MnF2", "space_group": "Pbcn", "share_of_atoms": 0.176, "formation_energy_eV_per_atom": -2.944, "structure_is_from": "the Materials Project"}, {"formula": "N2", "share_of_atoms": 0.039}], "energy_above_that_mixture_meV_per_atom": 31}, "notes_on_the_results": {"notes": ["Another state ties with parallel spins, which are shown by convention.", "The lowest orders that were compared lie within 1 meV per magnetic atom of each other, so in this method the crystal would order only below about 10 K, if at all, unless other pairs of spins couple more strongly.", "The strongest bonds, judged by their lengths, form separate MnF₆ and NH₄ groups, and the shortest contact between those is H–F at 2.12 Å. Between atoms other than H it is N–F at 2.83 Å.", "The MnF₂ in the mixture lies 3 meV per atom below its usual form, which is in space group P4_2/mnm (COD 9007535).", "The relaxed crystal is itself among the listed phases, one from the Materials Project, and the Materials Project or the COD lists a sample in its space group.", "The magnetic order is undecided, since the lowest states are too close to rank with confidence.", "The gap depends on the order: in r²SCAN+U+rVV10 and on the same k-points, another state, with opposed spins and no net moment, has a gap that is 0.06 eV wider.", "Occupations of the d shells' natural orbitals, out of 1 for each spin, with U = 1.7 eV on Mn: Mn, majority 0.99 × 3, 0.40 × 2 and minority 0.29 × 2, 0.13 × 3.", "The band gap is direct, at M. Both edges of the gap belong to the majority spin. The conduction bands are as low at L, to within 0.01 eV."]}, "run_times": {"relaxation_and_ground_state": ["The learned potential PET-OMat, first guess at the structure, which DFT may not use (34 atoms): 12 s on 4 vCPUs (AMD EPYC).", "r²SCAN+U+rVV10 single point, 2 runs (34 atoms, 48 k-points, spin-polarised): 18 s and 18 s (light settings) on 4 vCPUs (AMD EPYC).", "r²SCAN+U+rVV10 single point, 6 runs (spin-polarised, light settings): from 7 s (34 atoms, 4×4×4 k-mesh) to 16 s (68 atoms, 32 k-points) on 16 vCPUs, summing to 69 s.", "r²SCAN+U+rVV10 relaxation, 4 runs (spin-polarised): from 14 s (34 atoms, 48 k-points, 8 steps) to 48 s (68 atoms, 96 k-points, 2 steps) on 16 vCPUs, summing to 1.7 min.", "r²SCAN+U+rVV10 single point (34 atoms, 48 k-points, light settings): 23 s on 4 vCPUs (AMD EPYC).", "r²SCAN+U+rVV10 single point with band energies, 2 runs (34 atoms, 192 k-points, spin-polarised): 17 s (bands at 18 k-points) and 23 s (bands at 49 k-points) on 16 vCPUs (AMD EPYC).", "Together these used 61 vCPU-minutes."]}}